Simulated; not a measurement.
{"formula": "NbIr3", "space_group": "Pm-3m", "property": "surface energy and work function", "of": {"face": "(1 1 0)", "termination": "half a plane of Ir, with NbIr at 1.38 Å beneath it as cut"}, "method": {"name": "r²SCAN on a slab", "program": "dft", "known_error": "In our r²SCAN tests, work functions were 0.2 eV too low on average and up to 0.7 (37 faces of 16 crystals), and five elements' mean surface energies within 21% of measurement; compounds' are untested."}, "notes": ["The surface stress is rough: in our test on one face of a metal, it went from 0.8 to 1.9 N/m with the mesh and the thickness.", "The cut leaves half of one plane on each side, and a face that ends in a whole plane can have very different values.", "The cut breaks 27.9 Ir–Ir (2.76 Å) and 27.9 Nb–Ir (2.76 Å) bonds per nm², for the two new faces together.", "The slab is bare and stoichiometric. A learned potential (PET-OMat) chose its cut and starting positions, from which r²SCAN relaxed it. A reconstruction may have been missed, and no other thickness was tried.", "The values leave out spin–orbit coupling.", "The remaining notes are on the crystal's structure and ground state.", "A real form can lie above another if it is made at high pressure or temperature. DFT can also misrank two forms, as r²SCAN puts rutile above anatase, and hcp Co above bcc."], "caution": "The crystal's structure or ground state is in some doubt; see the notes after the results.", "values": {"surface_energy_J_per_m2": 3.32, "work_function_eV": 4.45, "tensile_surface_stress_averaged_over_directions_N_per_m": 1.7, "outer_atoms_move_out_from_slab_middle_A": {"Ir": -0.17}}, "structure": {"cell": {"a": 3.899}, "sites": [["Nb", "1a", 0, 0, 0], ["Ir", "3c", 0, 0.5, 0.5]], "relaxed_in": "r²SCAN", "starting_structure": "a measured one from the Crystallography Open Database", "slab": {"atoms": 48, "thickness_A": 16.5, "surface_cell": {"a": 5.51, "b": 7.8, "gamma": 90.0}}}, "ground_state": {"method": "r²SCAN", "program": "dft", "energy_above_hull_meV_per_atom": 9, "magnetic_order": "none"}, "notes_on_the_results": {"notes": ["Another cut of this face gives 3.3 J/m², as the mean of its two sides.", "The remaining notes are on the crystal's structure and ground state.", "The crystal lies 9 meV per atom above another structure of this formula, one built by analogy with a form of NbRh₃, in space group P6_3/mmc."]}, "run_times": {"this_property": ["The learned potential PET-OMat, screening and relaxations of candidate slabs, 3 runs (at most 112 atoms): from 18 s (1 face) to 47 s (8 faces) on 16 vCPUs (Intel Xeon), summing to 88 s.", "r²SCAN relaxation in a fixed cell, 5 runs (cell with vacuum): from 39 s (28 atoms, 49 k-points, 3 steps) to 9.3 min (48 atoms, 35 k-points, 5 steps) on 16 vCPUs (AMD EPYC), summing to 16 min.", "r²SCAN single point, 4 runs (cell with vacuum): from 14 s (28 atoms, 100 k-points) to 2.8 min (24 atoms, 140 k-points) on 16 vCPUs (AMD EPYC), summing to 6.2 min.", "r²SCAN single point, 6 runs: from 20 s (4 atoms, 3,332 k-points) to 2.1 min (16 atoms, 196 k-points, cell with vacuum) on 4 vCPUs, summing to 5.9 min.", "Together these used 6.7 vCPU-hours.", "These runs were for 5 cuts of its faces together."]}}